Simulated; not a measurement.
{"formula": "FeRuAl2", "space_group": "P2/m", "property": "relaxed structure and formation energy", "method": {"name": "r²SCAN", "program": "dft", "known_error": "On magnetic metals in our tests, it missed measured formation enthalpies by 0.08 eV per atom and volumes by 2% on average. Its competing phases and elements may have used any of our builds. Put on one zero, their energies agreed within 0.13 meV per atom in nine of ten, but about one magnetic run in fifty ended in another state."}, "notes": ["A learned potential took the relaxation's first steps, and DFT finished it. No distortion of lower symmetry was looked for, except any that an order of spins or orbitals brings, so the crystal may be unstable against one.", "The hull is built from a list of measured and predicted phases of these elements, in the same method. Most of those were relaxed by a learned potential and then loosely by DFT, which in a few left the potential's cell as it was.", "In our tests the cohesive energies of 22 transition metals missed by 0.4 eV per atom on average, and a compound carries its elements' errors in proportion.", "The states at the Fermi level are averaged over about 0.1 eV.", "A label such as Al1 counts that element's sites, in the structure's order.", "The formation energy is relative to ferromagnetic bcc Fe, hcp Ru and fcc Al.", "r²SCAN puts the magnetic metals Cr, Fe and Co too low in energy beside many of their compounds, so one that has been made can seem unstable, most of all where that element is among its competing phases. In our tests, the formation energies of CoSb, Co₂P, Zr₂Co, HfCo₂, FeGe, FeSi and Cr₃Si lay about 0.1 to 0.2 eV per atom above measured ones, but those of Pt's alloys with Cr or Fe (CrPt₃, FePt, FePt₃ and Fe₃Pt) lay about as far below.", "r²SCAN can give a metal moments that are too large, or that the real one lacks, and can choose the wrong order."], "caution": "Some of these results are doubtful; see the notes after them.", "values": {"formation_energy_eV_per_atom": -0.499, "energy_above_hull_meV_per_atom": 80, "cohesive_energy_eV_per_atom": 5.04, "band_gap_eV": 0.0, "states_at_fermi_level_per_eV_per_atom": 0.35, "unenhanced_sommerfeld_coefficient_mJ_per_K2_per_mol_of_atoms": 0.83, "density_g_per_cm3": 6.72, "volume_Å3_per_atom": 13.03, "magnetic_order": "antiferromagnetic", "kind_of_order_is_decided_in_this_method": true, "net_moment_μB_per_formula_unit": 0.0, "dimensions_of_bonding": 3, "is_polar": false, "nearest_neighbours_Å": {"Ru–Al": 2.49, "Fe–Fe": 2.5}, "neighbours": {"Fe": "3 Fe (1 at 2.50 and 2 at 3.02 Å), 8 Al at 2.54 to 2.70 Å and 2 Ru at 2.90 and 3.00 Å", "Ru": "8 Al (2 at 2.49, 4 at 2.56 and 2 at 2.60 Å), 2 Fe at 2.90 and 3.00 Å and 4 Ru (2 at 3.02, 1 at 3.03 and 1 at 3.05 Å)", "Al1": "6 Ru (4 at 2.56 and 2 at 2.60 Å), 2 Fe at 2.70 Å and 6 Al at 2.85 to 3.02 Å", "Al2": "2 Ru at 2.49 Å, 6 Fe (2 at 2.54, 2 at 2.57 and 2 at 2.58 Å) and 5 Al at 2.74 to 3.02 Å"}, "lowest_mixture_of_other_formulas": [{"formula": "RuAl2", "space_group": "Fddd", "share_of_atoms": 0.45, "formation_energy_eV_per_atom": -0.769, "structure_is_from": "the Materials Project"}, {"formula": "Fe5Al", "space_group": "C2/m", "share_of_atoms": 0.3, "formation_energy_eV_per_atom": -0.138, "structure_is_by_analogy": true}, {"formula": "Ru2Al3", "space_group": "I4/mmm", "share_of_atoms": 0.25, "formation_energy_eV_per_atom": -0.766, "structure_is_from": "the Materials Project"}], "energy_above_that_mixture_meV_per_atom": 80}, "structure": {"cell": {"a": 4.127, "b": 3.02, "c": 8.382, "beta": 93.89}, "sites": [["Fe", "2m", 0.2118, 0, 0.1141], ["Ru", "2m", 0.2707, 0, 0.6336], ["Al", "2n", 0.2315, 0.5, 0.3812], ["Al", "2n", 0.2805, 0.5, 0.8701]], "relaxed_in": "r²SCAN", "before_relaxation": {"source": "a calculated one from the Alexandria database", "space_group": "Pmma", "cell": {"a": 4.11, "b": 3.052, "c": 8.304}, "sites": [["Fe", "2e", 0.25, 0, 0.1089], ["Ru", "2e", 0.25, 0, 0.6329], ["Al", "2f", 0.25, 0.5, 0.3744], ["Al", "2f", 0.25, 0.5, 0.873]]}}, "notes_on_the_results": {"notes": ["The crystal's relaxation began in space group Pmma with 8 atoms in the primitive cell, and didn't keep that symmetry.", "Another structure of this formula, one built by analogy with a form of NiRuAl₂, in space group I4/mmm, lies 29 meV per atom above the crystal.", "Against the structure on which the magnetic orders were first compared, the lowest one's relaxation strains the crystal by up to 5.0% and shifts atoms by up to 0.17 Å."]}, "run_times": {"relaxation_and_ground_state": ["The learned potential PET-OMat, first guess at the structure, which DFT may not use (8 atoms): 9 s on 4 vCPUs (AMD EPYC).", "r²SCAN single point, 11 runs: from 8 s (8 atoms, 80 k-points, spin-polarised) to 37 s (16 atoms, 144 k-points, spin-polarised, light settings) on 4 vCPUs (Intel Xeon), summing to 3.6 min.", "r²SCAN single point, 17 runs (spin-polarised): from 7 s (16 atoms, 144 k-points, light settings) to 23 s (32 atoms, 72 k-points, light settings) on 16 vCPUs, summing to 3.4 min.", "r²SCAN relaxation, 5 runs (spin-polarised): from 9 s (8 atoms, 378 k-points, 6 steps) to 48 s (16 atoms, 192 k-points, 9 steps) on 16 vCPUs, summing to 2.1 min.", "r²SCAN single point with band energies (16 atoms, 384 k-points, bands at 296 k-points, spin-polarised): 33 s on 16 vCPUs (AMD EPYC).", "Together these used 1.9 vCPU-hours."]}}